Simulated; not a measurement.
{"formula": "BiGa2RuO8", "space_group": "Cmmm", "property": "a calculation that gave no result", "of": {"calculation": "the phonons' Boltzmann equation", "settings": {"functional": "r2SCAN", "temperature": 300, "grain": 100}}, "method": {"name": "the phonons' Boltzmann equation, for the crystal as relaxed in r²SCAN", "program": "dft"}, "notes": ["The remaining notes are on the crystal's structure and ground state.", "The magnetic orders were compared without spin–orbit coupling, which is strong on Ru, and can change which is lowest.", "r²SCAN can choose the wrong magnetic order, or give one to a crystal that really has none."], "caution": "The crystal's structure or ground state is in some doubt; see the notes after the results.", "structure": {"cell": {"a": 6.454, "b": 6.513, "c": 6.286}, "sites": [["Bi", "2a", 0, 0, 0], ["Ga", "4l", 0, 0.5, 0.2533], ["Ru", "2d", 0, 0, 0.5], ["O", "4g", 0.3192, 0, 0], ["O", "4h", 0.2939, 0, 0.5], ["O", "8n", 0, 0.2005, 0.2694]], "relaxed_in": "r²SCAN", "starting_structure": "a calculated one from the Alexandria database"}, "ground_state": {"method": "r²SCAN", "program": "dft", "energy_above_hull_meV_per_atom": 61, "magnetic_order": "antiferromagnetic"}, "notes_on_the_results": {"notes": ["The conductivity isn't settled, since in 8 of the 29 pairs of displaced supercells the electrons settled with other magnetic moments than the crystal's at rest.", "The remaining notes are on the crystal's structure and ground state.", "Without a U, the gap in r²SCAN of a compound with moments on an open d shell can be several times too narrow."]}, "run_times": {"this_calculation": ["Drawing of randomly displaced supercells: 2 s on 4 vCPUs (Intel Xeon).", "r²SCAN single point, 62 runs (spin-polarised): from 63 s (72 atoms, 16 k-points) to 17 min (120 atoms, 60 k-points) on 16 vCPUs, summing to 3.6 h.", "Together these used 58 vCPU-hours."]}}